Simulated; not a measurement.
{"property": "migration barrier, by several methods", "host": "Y2O3", "host_structure": "bixbyite", "defect": "interstitial Si", "charge": 4, "unpaired_electrons": 0, "definition": "The highest point of the lowest path that was found on which the guest can travel without end in at least one direction, counted from the defect's lowest form (a form is a relaxed local minimum), at a fixed charge and spin. As for diffusion in equilibrium, the path needn't pass through that form, though a guest that starts there has to get out of it first. The guest may take a host atom's site while that atom stays beside it (within 3.3 Å for the lowest form, unless the path has a lower one, and about 4.7 Å on the way, or 0.3 Å more in the larger cell). It leaves out the energy to form the defect, and any trapping at others. That path is r²SCAN's, for travel in all three dimensions. A rough first look in r²SCAN tried the charges +4, +2 and 0. This one was taken as the lowest of those over part of the gap. It needn't be the stable one at a given Fermi level.", "in_every_method": "The structures are r²SCAN's, in fixed supercells on the host's r²SCAN lattice, and the other methods' values are at those. A method shares the doubts of those that it builds on. There is no zero-point, thermal or spin–orbit term, and the two functionals have no added dispersion term. The values are for supercells with no spin polarisation, and a state with opposite moments on two parts of the defect can be lower. A charged cell has a uniform background, and no correction, which would nearly cancel in a barrier.", "check_against_measurements": "The only measured barriers of interstitials in oxides were of H, Li and He in TiO₂, SnO₂ and In₂O₃. The methods agreed far better with each other than with those. The search can miss a lower form or path, which no later method would mend, and a measured barrier can include trapping or be along a harder direction.", "methods": [{"method": "r²SCAN", "program": "dft", "how": "Plane-wave PAW DFT, on the host's r²SCAN lattice, with the supercell fixed and all atoms free. Forms were relaxed from many starts and joined by climbing-image elastic bands, in r²SCAN at 420 eV, in 80 sites with one mean-value k-point. The search then went on from its low forms and hops in 320 sites with the Γ point. In all it took 141 relaxations and 97 bands in r²SCAN. r²SCAN's barrier is from single points on the deciding structures, at 520 eV with one mean-value k-point. Those runs were made earlier, and aren't among the times below.", "known_error": "It missed 5 measured barriers in oxides by 0.42 eV on average (at worst 1.16 too low).", "barrier_eV": 2.96}, {"method": "HSE06", "program": "dft", "how": "r²SCAN's value, plus the change from r²SCAN to HSE06 in self-consistent single points, in 80 sites at 520 eV with one mean-value k-point.", "known_error": "It missed 5 measured barriers in oxides by 0.44 eV on average (at worst 1.17 too low).", "barrier_eV": 3.18}, {"method": "RPA+ on r²SCAN's orbitals", "program": "dft", "how": "r²SCAN's value, plus the change from r²SCAN to exact exchange with random-phase correlation and a local short-range correction, evaluated once on r²SCAN's orbitals. That is for the whole cell of 80 sites at 500 eV, without the cores' correlation, at the one k-point (½, ½, 0).", "known_error": "It missed 5 measured barriers in oxides by 0.47 eV on average (at worst 1.16 too low). Another k-point moved its change by up to 0.24 eV in a test with a small gap, and by 0.03 or less in four others.", "barrier_eV": 2.98, "each_run_with_its_scf": ["16.7 minutes on 32 vCPUs, with 21 GiB", "16.4 minutes on 32 vCPUs, with 21 GiB"]}, {"method": "RPA+ on HSE06's orbitals", "program": "dft", "how": "HSE06's value, plus the change from HSE06 to exact exchange with random-phase correlation and a local short-range correction, evaluated once on HSE06's orbitals. That is for the whole cell of 80 sites at 500 eV, without the cores' correlation, at the one k-point (½, ½, 0).", "known_error": "It missed 5 measured barriers in oxides by 0.47 eV on average (at worst 1.16 too low). Other k-points moved its change by up to 0.05 eV in five hops in Si and Ge.", "barrier_eV": 3.01, "each_run_with_its_scf": ["20.5 minutes on 32 vCPUs, with 24 GiB", "20.3 minutes on 32 vCPUs, with 24 GiB"]}, {"method": "CCSD(T) embedded in RPA+", "program": "dft", "how": "The value in RPA+ on HSE06's orbitals, plus the change when coupled cluster with singles, doubles and perturbative triples replaces it for 64 electrons on and around 1 Si, 4 O and 4 Y, in the same cell and at the same k-point. It keeps about 8 to 11 virtual natural orbitals for each occupied one, with an MP2 correction for more. The rest of the crystal stays in RPA+.", "known_error": "It missed 5 measured barriers in oxides by 0.46 eV on average (at worst 1.13 too low). A larger region or more virtual orbitals moved it by up to 0.03 eV in five simple closed-shell hops.", "barrier_eV": 3.09, "each_run_with_its_scf_and_rpa": ["51.0 minutes on 32 vCPUs, with 41 GiB", "60.7 minutes on 32 vCPUs, with 40 GiB"]}], "warnings_in_those_runs": {"correlation_precision": "With these settings, the correlated method runs partly below double precision."}, "structures": {"about": "r²SCAN's places in the smaller cell, in Å, of the atoms near the change, at the minimum and then at the saddle, where like atoms are paired by nearness. The saddle needn't lie beside the minimum, so the arrows needn't show a single hop, and an atom's periodic image may be nearer to the guest than the place that is shown. A star marks CCSD(T)'s region.", "unit_cell_ang": [[10.609, 0.0, 0.0], [0.0, 10.609, 0.0], [0.0, 0.0, 10.609]], "supercell_ang": [[0.0, 10.609, 0.0], [10.609, 0.0, 0.0], [0.0, 0.0, -10.609]], "atoms": ["Si* 0.00 0.00 0.00 → -0.86 0.62 0.32", "O* 0.93 -1.02 -0.88 → 1.29 -1.45 -1.46", "O* -0.93 1.02 -0.88 → -1.29 1.23 -1.07", "O* -0.99 -0.91 0.93 → -1.24 -0.82 0.85", "O* 0.99 0.91 0.92 → 0.53 1.11 0.92", "Y* 2.91 0.13 -0.52 → 2.76 0.00 -0.54", "Y* -0.40 -2.89 -0.48 → -0.30 -2.77 -0.53", "Y* 0.00 0.00 -2.88 → 0.04 -0.06 -2.81", "Y* 2.80 -2.40 -3.23 → 2.66 -2.34 -3.11", "O -3.70 1.32 1.01 → -3.47 1.21 0.88", "O 1.58 1.43 -1.94 → 1.51 1.45 -1.87", "O -1.58 -1.43 -1.94 → -1.60 -1.41 -1.94", "Y -2.91 -0.13 -0.52 → -3.20 -0.36 -0.79", "Y 0.00 0.00 2.88 → 0.03 -0.06 2.91", "Y 0.40 2.89 -0.48 → 0.40 3.01 -0.58", "O 1.22 -1.11 -4.24 → 1.15 -1.04 -4.38", "O 4.12 -1.07 -1.86 → 4.21 -1.01 -1.80", "O 1.29 -3.83 0.55 → 1.29 -3.83 0.58", "O -1.28 3.83 0.55 → -1.28 3.85 0.55", "O -1.63 1.38 3.47 → -1.62 1.35 3.43"]}, "run_times": ["r²SCAN single point, in the DFT code, 2 runs (81 atoms): 13 s each on 16 vCPUs (AMD EPYC).", "HSE06 single point, in the DFT code, 2 runs (81 atoms): 50 to 52 s each on 16 vCPUs (AMD EPYC).", "RPA+ single point on r²SCAN's orbitals, in the DFT code, 2 runs (81 atoms): 983 to 1,006 s each on 32 vCPUs (AMD EPYC).", "RPA+ single point on HSE06's orbitals, in the DFT code, 2 runs (81 atoms): 1,220 to 1,230 s each on 32 vCPUs (AMD EPYC).", "CCSD(T) within RPA+ single point on HSE06's orbitals, in the DFT code, 2 runs (81 atoms): 3,063 to 3,645 s each on 32 vCPUs (AMD EPYC)."]}